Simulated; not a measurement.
{"formula": "MnPO4", "space_group": "P-1", "property": "altermagnetism and spin splitting", "method": {"name": "r²SCAN+U (U = 1.7 eV on Mn)", "program": "dft", "known_error": "Its classing of a given order agreed with a second analysis for all 137 antiferromagnets in our tests, so it is as sure as the calculated order and structure."}, "notes": ["The remaining notes are on the crystal's structure and ground state.", "In our tests on oxides, the gap in r²SCAN with a U missed measured ones by 0.5 eV on average, and was about as often too wide as too narrow.", "r²SCAN+U can choose the wrong magnetic order, or give one to a crystal that really has none."], "values": {"is_altermagnet": false, "largest_spin_moment_within_a_sphere_μB": 3.28}, "structure": {"cell": {"a": 5.018, "b": 5.111, "c": 6.147, "alpha": 79.04, "beta": 88.83, "gamma": 73.01}, "sites": [["Mn", "2i", 0.133, 0.2671, 0.2028], ["P", "2i", 0.2895, 0.1432, 0.715], ["O", "2i", 0.1225, 0.3483, 0.8686], ["O", "2i", 0.1963, 0.8851, 0.7489], ["O", "2i", 0.2468, 0.3115, 0.4784], ["O", "2i", 0.4005, 0.9249, 0.2124]], "relaxed_in": "r²SCAN+U (U = 1.7 eV on Mn)", "starting_structure": "a calculated one from the Alexandria database"}, "ground_state": {"method": "r²SCAN+U", "program": "dft", "energy_above_hull_meV_per_atom": 40, "magnetic_order": "antiferromagnetic"}, "notes_on_the_results": {"notes": ["In the calculated order, spins are opposed in all of the Mn–Mn pairs at 3.11 Å and in all at 4.51 Å. The real crystal's pattern can be another.", "It isn't an altermagnet, since an inversion takes one spin's atoms to the other's, which makes the two spins' bands the same at every k-point. None of the orders that were searched is one.", "The remaining notes are on the crystal's structure and ground state.", "The crystal lies 40 meV per atom above another structure of this formula, one built by analogy with a form of MnAsO₄, in space group P2_1/c."]}}